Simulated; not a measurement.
{"formula": "BaSr3Cu4", "space_group": "P3m1", "property": "Bader charges", "method": {"name": "r²SCAN+rVV10, with Bader's analysis of the density", "program": "our DFT code", "known_error": "In our tests on over 100 crystals, our DFT code's and VASP's mean charges of an element differed by 0.01 e in the median, and by about 0.3 e at most, in perchlorates, where our DFT code's match a calculation with all the electrons."}, "notes": ["Sites are numbered by element in the order of the structure's list, and are given only where an element's atoms differ by 0.05 e or more.", "A Bader charge is not an oxidation state: in a salt it's usually smaller, and in an alloy it also counts how the atoms share the space.", "Our own script averages the atoms' charges, and gives any maximum of the density on a bond between two like atoms of a non-metal or metalloid to those atoms.", "Electrons between the atoms, as in an electride, count as an atom's unless the density has a maximum there."], "structure": {"cell": {"a": 4.302, "c": 15.779}, "sites": [["Ba", "1a", 0, 0, 0], ["Sr", "1a", 0, 0, 0.2605], ["Sr", "1b", "1/3", "2/3", 0.4976], ["Sr", "1b", "1/3", "2/3", 0.7488], ["Cu", "1a", 0, 0, 0.6229], ["Cu", "1b", "1/3", "2/3", 0.136], ["Cu", "1c", "2/3", "1/3", 0.1358], ["Cu", "1c", "2/3", "1/3", 0.623]], "relaxed_in": "r²SCAN+rVV10", "starting_structure": "a calculated one from the Open Quantum Materials Database"}, "values": {"mean_charges_e": {"Ba": 0.86, "Sr": 0.88, "Cu": -0.87}, "charges_of_unlike_sites_e": {"Sr1": 0.88, "Sr2": 0.96, "Sr3": 0.79, "Cu1": -0.93, "Cu2": -0.83, "Cu3": -0.8, "Cu4": -0.92}, "mean_basin_volumes_Å3": {"Ba": 40.1, "Sr": 36.2, "Cu": 26.1}}, "ground_state": {"method": "r²SCAN+rVV10", "program": "our DFT code", "energy_above_hull_meV_per_atom": 4, "magnetic_order": "none"}, "run_times": {"this_property": ["Our DFT code, r²SCAN+rVV10 single point with Bader charges (8 atoms, 450 k-points): 81 s on 4 vCPUs (AMD EPYC)."]}}